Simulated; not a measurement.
{"formula": "NiMo2Re2S8", "space_group": "Imm2", "property": "magnetic ground state among collinear orders", "method": {"name": "r²SCAN", "program": "dft", "known_error": "On insulators without a U in our tests, it told rightly whether a magnet has a net moment or is an antiferromagnet in 124 of 135, missed measured ordered moments by 0.4 μB on average, and gave an order to 9 of 22 that really have none. Its competing phases and elements may have used any of our builds. Put on one zero, their energies agreed within 0.13 meV per atom in nine of ten, but about one magnetic run in fifty ended in another state."}, "notes": ["The moments are spins alone, and a site's is that within a sphere whose radius is about 0.4 of its atom's shortest bond.", "A label such as S1 counts that element's sites, in the structure's order.", "The values with spin–orbit coupling rest on a further run, with no atom moved and the spins started along c. All the others leave it out.", "r²SCAN's large moments can open a gap in a chalcogenide or pnictide of Fe, Co or Ni that is really a metal, as FeSe is, though a real gap may also be over twice as wide."], "caution": "Some of these results are doubtful; see the notes after them.", "structure": {"cell": {"a": 6.744, "b": 6.966, "c": 9.5}, "sites": [["Ni", "2a", 0, 0, 0], ["Mo", "4d", 0, 0.2037, 0.3874], ["Re", "4c", 0.2066, 0, 0.5945], ["S", "4c", 0.2654, 0, 0.8567], ["S", "4c", 0.2697, 0, 0.3537], ["S", "4d", 0, 0.2629, 0.628], ["S", "4d", 0, 0.2801, 0.1175]], "relaxed_in": "r²SCAN", "starting_structure": "a calculated one from the Materials Project"}, "values": {"magnetic_order": "antiferromagnetic", "kind_of_order_is_decided_in_this_method": true, "net_moment_μB_per_formula_unit": 0.0, "site_moments_μB": {"Ni": [1.25, -1.25], "S1": [0.07, -0.07], "S4": [0.03, -0.03]}, "with_spin_orbit": {"sizes_of_spin_moments_μB": {"Ni": 1.25}}, "without_it_on_the_same_k_points": {"sizes_of_spin_moments_μB": {"Ni": 1.25}}, "list_of_orders": [{"order": "the ground state's order (spins opposed in all of the Ni–Ni pairs at 6.75 Å, half at 6.79 Å and all at 6.96 Å)", "energy_meV_per_magnetic_atom": -24}, {"order": "spins opposed in none of the Ni–Ni pairs at 6.75 Å, all at 6.79 Å and none at 6.96 Å", "energy_meV_per_magnetic_atom": -21}, {"order": "spins opposed in all of the Ni–Ni pairs at 6.75 Å, half at 6.79 Å and none at 6.96 Å", "energy_meV_per_magnetic_atom": -19.7}, {"order": "spins opposed in none of the Ni–Ni pairs at 6.75 Å, half at 6.79 Å and all at 6.96 Å", "energy_meV_per_magnetic_atom": -16.8}, {"order": "parallel spins", "energy_meV_per_magnetic_atom": 0}]}, "ground_state": {"method": "r²SCAN", "program": "dft", "energy_above_hull_meV_per_atom": 23}, "notes_on_the_results": {"notes": ["By their coarse meshes of k-points, the list's energies can be several meV off.", "Spins are opposed in all of the Ni–Ni pairs at 6.74 Å and in half at 6.79 Å. The spins form alternating (110) layers, 4.8 Å apart. With its spins parallel, the net moment is 2.00 μB per formula unit, which counts the spin outside the spheres too.", "This is the lowest state found from six collinear starts. The list's distances and energies, per Ni, are from rougher runs with fewer k-points, on the structure relaxed from parallel spins. With the two compared states relaxed and with the full k-points, this state lies 24 meV per Ni below parallel spins. The list leaves out the state without moments, which lies at +536."]}}